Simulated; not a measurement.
{"formula": "Ag5(AsO4)F2", "space_group": "Amm2", "property": "Pockels effect", "method": {"name": "r²SCAN perturbation theory for χ⁽²⁾, the Raman tensors, the Born charges and the vibrations at Γ, in a clamped cell at 0 K and at low optical frequency", "program": "The DFT code, with our own scripts for combining those by Veithen, Gonze and Ghosez's formula", "known_error": "The error of these figures isn't known, since our tests against measurement counted no such run."}, "notes": ["A direction in square brackets is a lattice vector's.", "The remaining notes are on the crystal's structure and ground state.", "r²SCAN puts Cu's and Ag's filled d levels too high, so such a compound's gap is typically 0.8 to 1.5 eV too narrow, and can close."], "values": {"largest_r_pm_per_V": null, "largest_n3r_pm_per_V": null, "largest_n3r_over_the_permittivity_along_the_field_pm_per_V": null}, "structure": {"cell": {"a": 6.999, "b": 8.876, "c": 5.589}, "sites": [["Ag", "2a", 0, 0, 0], ["Ag", "8f", 0.2524, 0.1676, 0.3994], ["As", "2b", 0.5, 0, 0.8868], ["O", "4c", 0.3073, 0, 0.0715], ["O", "4e", 0.5, 0.1576, 0.7152], ["F", "4d", 0, 0.1876, 0.6691]], "relaxed_in": "r²SCAN", "starting_structure": "a calculated one from the Alexandria database"}, "ground_state": {"method": "r²SCAN", "program": "dft", "energy_above_hull_meV_per_atom": 24, "magnetic_order": "none"}, "notes_on_the_results": {"notes": ["This run failed a check, so its figures are only in these notes, as calculated, and aren't given as values. In r²SCAN the gap is only 0.09 eV, under our limit of 0.3 eV, below which a response of third order may be far off. In r²SCAN the least direct gap is only 0.33 eV, under our limit of 0.7 eV, below which a response of third order depends strongly on the gap, and may not be converged. In r²SCAN the gap is only 0.09 eV, under our limit of 0.1 eV, below which the response to a field may not be converged.", "The electrons' response keeps r²SCAN's own gap, which is about 0.1 eV on its k-mesh, though a mesh can miss the band edges. The cell is clamped, as above its acoustic resonances, so the part that a piezoelectric strain adds is left out.", "r in pm/V, with its electrons' and its ions' parts in brackets, and x, y and z along a, b and c: r₁₃ = +6.03 (+5.68, +0.35), r₅₁ = +5.82 (+5.53, +0.29), r₄₂ = +5.34 (−4.81, +10.2), r₂₃ = −3.52 (−5.16, +1.64), r₃₃ = +2.98 (+2.74, +0.24), and symmetry gives the rest.", "The largest coefficient for any polarisation of the light and direction of the field is 7.46 pm/V, for light polarised along [101] and a field at θ = 50° from z and φ = 0° from x. The clamped permittivity along that field is 9.84.", "Of that coefficient, taken as positive, the electrons give +7.04 pm/V and the ions +0.42. The ions' largest parts come from the vibrations at 208 cm⁻¹ (+0.69 pm/V, with its kinetic energy 83% on F and 15% on Ag), 265 cm⁻¹ (+0.64 pm/V, with 78% on F and 13% on As) and 162 cm⁻¹ (−0.56 pm/V, with 46% on F, 24% on Ag, 18% on As and 12% on O).", "The electrons' refractive index n at low frequency is 2.191 for light polarised along a, 2.146 along b and 2.221 along c. A field E changes the refractive index n by −n³rE/2.", "The product n³r reaches 79.8 pm/V, for about the same light and field as r.", "The ratio of n³r to the clamped permittivity along the field reaches 8.11 pm/V, for about the same light and field as r."]}, "run_times": {"this_property": ["r²SCAN DFPT Raman tensors and χ⁽²⁾ with their ground state (12 atoms, 100 k-points, 384-point k-mesh for the density and further k-points of its own for the field's response): 15 min on 16 vCPUs (Intel Xeon).", "r²SCAN DFPT Γ-point phonons, permittivity and Born charges with their ground state (12 atoms, 240 k-points, further k-points of its own for the field's response): 8.0 min on 16 vCPUs (Intel Xeon).", "r²SCAN DFPT Γ-point phonons with their ground state (12 atoms, 1,008 k-points): 6.1 min on 16 vCPUs (Intel Xeon).", "Together these used 7.9 vCPU-hours."]}}